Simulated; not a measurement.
{"formula": "CsAgPaS3", "space_group": "Cmcm", "property": "relaxed structure and formation energy", "method": {"name": "r²SCAN+rVV10", "program": "dft", "known_error": "On compounds of Pa to Cm in our tests, with or without rVV10, it missed over 50 measured formation enthalpies by 0.07 to 0.08 eV per atom and 147 volumes by 2.2% on average. Its competing phases and elements may have used any of our builds. Put on one zero, their energies agreed within 0.13 meV per atom in nine of ten, but about one magnetic run in fifty ended in another state."}, "notes": ["A learned potential took the relaxation's first steps, and DFT finished it. No distortion of lower symmetry was looked for, except any that an order of spins or orbitals brings, so the crystal may be unstable against one.", "The values with spin–orbit coupling rest on a further run, with no atom moved and the spins started along c. All the others leave it out. With Pa to Cm we haven't tested the coupling's effect on the formation energy against measurement, and it can differ much between functionals and between programs.", "The hull is built from a list of measured and predicted phases of these elements, in the same method. Most of those were relaxed by a learned potential and then loosely by DFT, which in a few left the potential's cell as it was.", "In our tests the cohesive energies of 22 transition metals missed by 0.4 eV per atom on average, and a compound carries its elements' errors in proportion.", "In our tests the cohesive energies of Th to Cm missed by up to 1 eV per atom.", "A label such as S1 counts that element's sites, in the structure's order.", "The formation energy is relative to bcc Cs, fcc Ag, tetragonal Pa and orthorhombic S₈.", "Our list of phases has no other structure of this formula, so none was compared.", "Few compounds of Pa have been made, so a missing competing phase is likelier than usual.", "A partly filled 5f shell has several states in r²SCAN, and a calculation can end in one that is up to 0.1 eV per atom above the lowest, with another gap and another ranking of the magnetic orders.", "The moments on protactinium are the spins alone, without the orbital moment, which opposes the spin and is usually as large or larger. The real moments on protactinium, and their order, may be quite different, or they may vanish.", "Protactinium has no stable isotope, so this crystal is radioactive.", "Its gap is called direct or indirect in the zone of the magnetic cell, which is twice as large as the crystal's primitive cell and folds its bands. r²SCAN puts the filled 5f levels of protactinium too high and the empty ones too low, so the real gap may be much wider than r²SCAN's.", "With spin–orbit coupling a gap in r²SCAN+rVV10 is usually too narrow, so it needn't be nearer the real one than the gap without.", "r²SCAN+rVV10 can choose the wrong magnetic order, or give one to a crystal that really has none."], "structure": {"cell": {"a": 4.154, "b": 15.062, "c": 10.615}, "sites": [["Cs", "4c", 0, 0.2591, 0.25], ["Ag", "4c", 0, 0.5447, 0.25], ["Pa", "4a", 0, 0, 0], ["S", "4c", 0, 0.9451, 0.25], ["S", "8f", 0, 0.3814, 0.5398]], "relaxed_in": "r²SCAN+rVV10", "before_relaxation": {"source": "a calculated one from the Open Quantum Materials Database", "space_group": "Cmcm", "cell": {"a": 4.156, "b": 15.493, "c": 10.587}, "sites": [["Cs", "4c", 0, 0.2595, 0.25], ["Ag", "4c", 0, 0.545, 0.25], ["Pa", "4a", 0, 0, 0], ["S", "4c", 0, 0.9456, 0.25], ["S", "8f", 0, 0.3852, 0.5371]]}}, "values": {"formation_energy_eV_per_atom": -1.486, "energy_above_hull_meV_per_atom": 53, "cohesive_energy_eV_per_atom": 4.83, "band_gap_eV": 0.81, "gap_is_direct": true, "least_direct_gap_eV": 0.81, "density_g_per_cm3": 5.68, "volume_Å3_per_atom": 27.67, "magnetic_order": "antiferromagnetic", "kind_of_order_is_decided_in_this_method": true, "net_moment_μB_per_formula_unit": 0.0, "formation_energy_with_spin_orbit_eV_per_atom": -1.482, "band_gap_with_spin_orbit_eV": 0.65, "dimensions_of_bonding": 3, "is_polar": false, "nearest_neighbours_Å": {"Ag–S": 2.49, "Pa–S": 2.77, "Cs–S": 3.49}, "neighbours": {"Cs": "8 S (2 at 3.49, 2 at 3.59 and 4 at 3.71 Å)", "Ag": "4 S (2 at 2.49 and 2 at 2.56 Å) and 4 Pa at 3.44 Å [AgS₄ tetrahedron, angles 105 to 127°]", "Pa": "6 S (4 at 2.77 and 2 at 2.78 Å) and 4 Ag at 3.44 Å [PaS₆ octahedron, angles 83 to 97°]", "S1": "2 Ag at 2.56 Å, 2 Pa at 2.78 Å and 2 Cs at 3.49 Å", "S2": "1 Ag at 2.49 Å, 2 Pa at 2.77 Å and 3 Cs (1 at 3.59 and 2 at 3.71 Å)"}, "shortest_distances_of_other_pairs_Å": {"Cs–Ag": 3.84}, "lowest_mixture_of_other_formulas": [{"formula": "CsPaS3", "space_group": "Pm-3m", "share_of_atoms": 0.833, "formation_energy_eV_per_atom": -1.846, "structure_is_from": "Alexandria"}, {"formula": "Ag", "share_of_atoms": 0.167}], "energy_above_that_mixture_meV_per_atom": 53}, "notes_on_the_results": {"notes": ["Through its 4 S, Ag shares edges with 4 Pa, and corners with 2 Ag (Ag–S–Ag 108°). Through its 6 S, Pa shares edges with 4 Ag and 2 Pa, and corners with 2 Pa (Pa–S–Pa 145°). That count leaves out Cs.", "The relaxed crystal is itself among the listed phases, one built by analogy with a form of CsAgUS₃."]}, "run_times": {"relaxation_and_ground_state": ["The learned potential PET-MAD, first guess at the structure, which DFT may not use (12 atoms): 10 s on 4 vCPUs (AMD EPYC).", "r²SCAN+rVV10 single point, 2 runs (12 atoms): 7 s (120 k-points, light settings) and 12 s (48 k-points, spin-polarised) on 4 vCPUs (AMD EPYC).", "r²SCAN+rVV10 single point, 15 runs (spin-polarised): from 9 s (12 atoms, 120 k-points, light settings) to 1.9 min (24 atoms, 72 k-points, light settings) on 16 vCPUs (Intel Xeon), summing to 8.8 min.", "r²SCAN+rVV10 relaxation, 2 runs (spin-polarised): 32 s (12 atoms, 120 k-points, 6 steps) and 33 s (24 atoms, 36 k-points, 5 steps) on 16 vCPUs.", "r²SCAN+rVV10 single point with band energies, 3 runs (24 atoms, spin-polarised): from 33 s (20 k-points, bands at 16 k-points) to 2.3 min (60 k-points, bands at 100 k-points) on 16 vCPUs, summing to 3.4 min.", "r²SCAN+rVV10+SOC single point with band energies, 2 runs (24 atoms, 20 k-points): 73 s (bands at 16 k-points) and 1.8 min (with a search for the band edges over many further k-points) on 16 vCPUs (Intel Xeon).", "Together these used 4.4 vCPU-hours."]}}